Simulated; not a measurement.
{"formula": "Sr2AgAu", "space_group": "P2_1/m", "property": "orbital make-up of the electronic states", "method": {"name": "r²SCAN, with Löwdin's projections of the states", "program": "our DFT code", "known_error": "In our tests on 61 crystals, our DFT code and VASP agreed within 0.05 eV on a centre and 1 point on a share nine times in ten, but another choice of orbitals often changes a share by 10 to 60% of itself, and typically moves a centre by 0.1 eV, or by 0.3 for an early metal's d and 0.7 for a metal's p."}, "notes": ["Our DFT code projects the states on free atoms' orbitals, made orthogonal by Löwdin's method, and our own script averages over energy, so counts and shares are approximate.", "A shell's centre is the mean energy of the middle 80% of its filled states, over all its element's atoms, and its marks are the means around their 10% and 90% points. Its count includes its share of the bonds, so a formally empty shell has one too.", "Energies are from the Fermi level, and states are counted down to −12 eV. A shell may have gaps between its marks, so its centre is a mean and needn't be a level. Weight in a distant band can pull a mark far out, and the centre too.", "Densities of states are of both spins, and are converged to about 5%, except beside narrow peaks and in dips. Those at the Fermi level are averaged over about 0.1 eV, so beside a steep edge they take in its tail.", "The rest of the states lies in shells that aren't named, such as most elements' outer s, or in no orbital, as between the atoms. Most metals' empty p shells aren't projected on, so their neighbours' counts and shares take in part of that weight.", "The empty d shell of Sr is projected on for the shares, and not for the counts.", "The d shell of Sr is wide enough to take in part of the neighbours' states, so its weight at the Fermi level can be too high.", "These states are calculated without spin–orbit coupling, which would split Au 5d."], "structure": {"cell": {"a": 6.271, "b": 4.728, "c": 8.759, "beta": 110.5}, "sites": [["Sr", "2e", 0.2182, 0.25, 0.4331], ["Sr", "2e", 0.2254, 0.25, 0.9277], ["Ag", "2e", 0.647, 0.25, 0.7858], ["Au", "2e", 0.6433, 0.25, 0.2867]], "relaxed_in": "r²SCAN", "starting_structure": "a calculated one from the Alexandria database"}, "values": {"filled_shells": {"Ag 4d": {"electrons_per_atom": 9.9, "centre_eV": -5.11, "lower_mark_eV": -5.6, "upper_mark_eV": -4.2}, "Au 5d": {"electrons_per_atom": 9.9, "centre_eV": -4.65, "lower_mark_eV": -5.5, "upper_mark_eV": -4.1}}, "states_at_the_fermi_level_per_eV_per_atom": 0.61, "mean_states_per_eV_per_atom_in_ranges_from_the_fermi_level": {"−1.5 to 0 eV": 0.33, "−0.3 to 0 eV": 0.54, "0 to 0.3 eV": 0.58, "0 to 1.5 eV": 0.79}, "shares_at_the_fermi_level_percent": {"Sr 4d": 59, "Au 5d": 2, "Ag 4d": 1, "the rest": 38}, "states_at_the_fermi_level_per_eV_per_atom_of_its_element": {"Sr 4d": 0.72, "Ag 4d": 0.027, "Au 5d": 0.046}}, "ground_state": {"method": "r²SCAN", "program": "our DFT code", "energy_above_hull_meV_per_atom": 0, "magnetic_order": "none"}, "notes_on_the_results": {"notes": ["Within 1.5 eV of the Fermi level the density of states, per eV and atom and averaged over about 0.1 eV, is highest (1.21) at +0.80 eV. Within 1.5 eV of the Fermi level it is lowest (0.085) at the lower end of that range."]}, "run_times": {"this_property": ["Our DFT code, r²SCAN single point with density of states, 2 runs (8 atoms, 240 k-points, 1,232-point k-mesh for the density of states): 51 to 56 s each on 16 vCPUs (Intel Xeon).", "Of these, the runs added for the analysis of the shells (methods run: r²SCAN) used 14 vCPU-minutes.", "Of these, the runs added for the analysis of the Fermi level (methods run: r²SCAN) used 15 vCPU-minutes.", "A calculation may also rest on runs that weren't added for it."]}}